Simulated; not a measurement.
{"material": "TaNi₂Ga on 3C-SiC(110)", "family": "contacts to silicon carbide", "design": {"semiconductor": "3C-SiC", "face": "(110)", "contact": "TaNi2Ga"}, "name": "TaNi₂Ga on 3C-SiC(110)", "semiconductor": "3C-SiC", "semiconductor_face": "(110)", "contact": "TaNi2Ga", "contact_structure": "relaxed from COD 1522471", "contact_space_group": "Fm-3m", "spin": "none, so any magnetic order is left out", "terminating_element": null, "segregated_element": null, "method": "Periodic cells of alternating semiconductor and contact, each with two interfaces and its own orientation of the contact, which takes the strain. The learned potential PET-MAD chose each cell's endings and arrangement. Our DFT code then relaxed all but the semiconductor's middle in r²SCAN (PAW, 480 eV). A barrier joins r²SCAN's Fermi level to the bulk's HSE06 band edges through the electrostatic potential in that middle, with spin–orbit coupling in the valence edge. It and the interface energy are means of the cell's two interfaces. The interface energy is against the bulk semiconductor and the strained contact, whose strain energy is the learned potential's, at the chemical potentials given, which are in the middle of any range that is left free, and against the pure element for any added atoms. That with no reservoir has each cell at the potentials that favour it least, of those that the two crystals allow. A relaxation has settled once its forces are under 0.12 eV/Å and the next step promises under 0.03 eV, or once they are under 0.35 eV/Å and two steps have gained under 0.03 eV.", "check_against_measurements": {"summary": "This method failed its comparison with measurements on such contacts. Against 8 published barriers of cleanly laid or reacted contacts on bare 6H-SiC, it was 0.39 eV off (root mean square), and 0.18 eV too high on average. Seven more, on oxygen-covered 3C-SiC, were 0.71 eV too low. Over all 15, the difference between two contacts was 0.51 eV off, which is worse than the 0.41 eV of predicting none, and had the right sign in only 12 of 23 pairs that differ by 0.2 eV or more. Most compounds, and interface energies, are unchecked. The calculated gaps are 0.11 to 0.14 eV under the measured ones in Hara's thesis (Kyoto University). So these values are this method's, and aren't known to be a real contact's.", "properties": {}}, "notes": ["every interface is clean and at 0 K; the search lets the outer 3 to 4 Å of each crystal mix, which for a reactive metal can take up most or all of the contact, as that may be only 11 Å thick", "the search is short and can miss the lowest arrangement, and the barriers have no image lowering or band bending", "the k-mesh is shifted to leave out the zone's centre, so states at a band's very edge aren't sampled; a negative barrier means that the Fermi level lies in the band, and its size is rough", "VASP supplied the band edges' small steps from the k-mesh to the true extrema, and the spin–orbit shift"], "electron_barrier_eV": 0.79, "hole_barrier_eV": 1.44, "hse06_band_gap_eV": 2.22, "interface_energy_J_per_m2": 1.74, "interface_energy_with_no_reservoir_J_per_m2": 2.09, "values_are": "means over the cells", "cells_without_a_result": 0, "barrier_standard_error_eV": 0.23, "barrier_standard_error_is": "from these cells' scatter", "chemical_potentials_against_the_elements_eV": {"Si": -0.36, "C": -0.36, "Ta": -0.49, "Ni": -0.25, "Ga": -0.49}, "cells": [{"contact_face": "(110)", "contact_strains_percent": [4.0, 4.0], "area_angstrom2": 53.6, "formula": "C48Ga14Ni28Si48Ta14", "electron_barrier_eV": 1.02, "hole_barrier_eV": 1.2, "interface_energy_J_per_m2": 1.62, "k_mesh": [4, 4, 1], "largest_force_eV_per_angstrom": 0.163, "relaxation_settled": true, "thickest_mixed_layer_angstrom": 0.0, "contact_atoms": 56, "contact_atoms_over_3.6_angstrom_from_the_semiconductors": 40, "structure_from_the_learned_potential": {"lattice_angstrom": [[6.157, 4.354, 0.0], [-6.157, 4.354, 0.0], [-1.54, -2.174, 32.989]], "species": ["Ga", "Ga", "Ta", "Ta", "Ni", "Ni", "Ni", "Ni", "Ni", "Ni", "Ni", "Ni", "Ta", "Ta", "Ga", "Ga", "Si", "Si", "Si", "Si", "C", "C", "C", "C", "Si", "Si", "C", "C", "C", "C", "Si", "Si", "Si", "C", "Si", "C", "Si", "C", "Si", "C", "Si", "C", "Si", "C", "Si", "C", "Si", "C", "Si", "C", "Si", "C", "Si", "C", "Si", "C", "Si", "C", "Si", "C", "Si", "C", "Si", "C", "Si", "C", "Si", "C", "Si", "C", "Si", "C", "Si", "C", "Si", "C", "Si", "C", "Si", "C", "Si", "C", "Si", "C", "Si", "C", "Si", "C", "Si", "C", "Si", "C", "Si", "C", "Si", "C", "Si", "Si", "C", "C", "C", "C", "Si", "Si", "C", "C", "C", "C", "Si", "Si", "Si", "Si", "Ga", "Ga", "Ta", "Ta", "Ni", "Ni", "Ni", "Ni", "Ni", "Ni", "Ni", "Ni", "Ta", "Ta", "Ga", "Ga", "Ta", "Ta", "Ni", "Ni", "Ga", "Ga", "Ni", "Ni", "Ta", "Ta", "Ni", "Ni", "Ga", "Ga", "Ni", "Ni", "Ta", "Ta", "Ni", "Ni", "Ga", "Ga", "Ni", "Ni"], "cartesian_positions_angstrom": [[0.004, 6.106, -12.605], [0.004, 1.753, -12.605], [-3.076, 5.955, -12.49], [3.082, 5.955, -12.49], [1.721, 3.722, -12.351], [-1.716, 3.723, -12.351], [-4.436, 3.722, -12.351], [4.441, 3.723, -12.351], [-1.338, 5.799, -10.681], [-1.338, 1.445, -10.68], [1.344, 5.8, -10.68], [1.344, 1.447, -10.68], [0.003, 8.071, -10.416], [0.003, 3.718, -10.416], [3.081, 4.135, -10.231], [-3.076, 4.135, -10.231], [1.532, 6.526, -8.489], [-1.532, 2.174, -8.487], [1.534, 2.174, -8.489], [-1.532, 6.527, -8.487], [3.08, 3.221, -8.43], [-3.079, 3.22, -8.43], [-0.001, 7.642, -8.381], [-0.001, 3.287, -8.382], [3.078, 4.342, -6.948], [-3.079, 4.342, -6.948], [1.538, 5.43, -6.937], [4.617, 5.43, -6.938], [-1.539, 5.43, -6.938], [-4.619, 5.43, -6.939], [-0.0, 4.365, -6.91], [-0.0, 0.011, -6.909], [1.541, 6.533, -5.395], [0.001, 3.265, -5.376], [-1.542, 6.532, -5.395], [-3.079, 3.268, -5.391], [-1.542, 2.179, -5.395], [3.079, 3.268, -5.391], [1.542, 2.178, -5.395], [-0.001, 7.619, -5.376], [-3.079, 4.354, -3.848], [1.539, 5.442, -3.848], [0.0, 0.0, -3.848], [-1.539, 5.442, -3.848], [0.0, 4.354, -3.848], [-1.539, 1.088, -3.848], [3.079, 4.354, -3.848], [1.539, 1.088, -3.848], [-1.539, 6.531, -2.309], [-3.079, 3.265, -2.309], [1.539, 2.177, -2.309], [0.0, 7.619, -2.309], [1.539, 6.531, -2.309], [0.0, 3.265, -2.309], [-1.539, 2.177, -2.309], [3.079, 3.265, -2.309], [-6.157, 4.354, -0.77], [-1.539, 5.442, -0.77], [3.079, 4.354, -0.77], [1.539, 1.088, -0.77], [-3.079, 4.354, -0.77], [1.539, 5.442, -0.77], [0.0, 4.354, -0.77], [-1.539, 1.088, -0.77], [1.539, 2.177, 0.77], [0.0, 7.619, 0.77], [-1.539, 2.177, 0.77], [3.079, 3.265, 0.77], [-1.539, 6.531, 0.77], [-3.079, 3.265, 0.77], [1.539, 6.531, 0.77], [0.0, 3.265, 0.77], [3.079, 4.354, 2.309], [1.539, 1.088, 2.309], [0.0, 4.354, 2.309], [-1.539, 1.088, 2.309], [-6.157, 4.354, 2.309], [-1.539, 5.442, 2.309], [-3.079, 4.354, 2.309], [1.539, 5.442, 2.309], [-1.539, 2.177, 3.848], [3.079, 3.265, 3.848], [1.539, 6.531, 3.848], [0.0, 3.265, 3.848], [1.539, 2.177, 3.848], [0.0, 7.619, 3.848], [-1.539, 6.531, 3.848], [-3.079, 3.265, 3.848], [0.002, 4.355, 5.395], [-1.54, 1.088, 5.376], [-3.081, 4.355, 5.395], [1.538, 5.445, 5.39], [3.075, 4.356, 5.394], [-4.618, 5.444, 5.389], [0.002, 0.002, 5.395], [-1.539, 5.442, 5.376], [-1.54, 2.188, 6.91], [-1.54, 6.542, 6.91], [-0.0, 7.606, 6.937], [3.078, 3.252, 6.937], [-3.079, 3.252, 6.937], [-0.001, 3.252, 6.938], [1.539, 6.518, 6.948], [1.539, 2.164, 6.947], [-1.539, 1.107, 8.381], [-1.539, 5.462, 8.381], [1.539, 5.395, 8.43], [-4.617, 5.396, 8.43], [3.086, 4.349, 8.486], [-3.072, 4.349, 8.486], [-0.005, -0.005, 8.487], [-0.006, 4.349, 8.487], [1.543, 1.973, 10.219], [1.543, 6.326, 10.219], [-1.535, 1.54, 10.416], [-1.535, 5.894, 10.416], [-0.199, 7.977, 10.678], [-2.873, 3.624, 10.677], [3.284, 3.624, 10.677], [-0.199, 3.623, 10.678], [-3.258, 5.897, 12.341], [0.184, 1.543, 12.346], [2.899, 5.897, 12.341], [0.184, 5.896, 12.346], [-4.614, 3.777, 12.487], [1.543, 3.777, 12.487], [4.62, 3.929, 12.603], [-1.537, 3.929, 12.603], [-1.537, 1.837, 14.42], [-1.537, 6.19, 14.42], [-0.059, 4.13, 14.527], [-0.06, 8.483, 14.527], [1.544, 1.781, 14.494], [1.544, 6.135, 14.494], [-3.011, 4.126, 14.532], [3.145, 4.127, 14.532], [-4.617, 3.861, 16.493], [1.54, 3.861, 16.493], [-3.071, 5.92, 16.491], [3.086, 5.92, 16.491], [-1.535, 3.81, 16.492], [4.622, 3.81, 16.492], [-0.002, 1.566, 16.493], [-0.002, 5.92, 16.493], [-1.538, 1.842, 18.562], [-1.538, 6.195, 18.562], [-0.061, 4.135, 18.458], [-0.061, 8.488, 18.458], [1.543, 1.786, 18.49], [1.543, 6.14, 18.49], [-3.011, 4.131, 18.458], [3.146, 4.131, 18.458]]}, "structure_relaxed_in_r2scan": {"lattice_angstrom": [[6.157, 4.354, 0.0], [-6.157, 4.354, 0.0], [-1.541, -2.164, 33.027]], "species": ["Ga", "Ga", "Ta", "Ta", "Ni", "Ni", "Ni", "Ni", "Ni", "Ni", "Ni", "Ni", "Ta", "Ta", "Ga", "Ga", "Si", "Si", "Si", "Si", "C", "C", "C", "C", "Si", "Si", "C", "C", "C", "C", "Si", "Si", "Si", "C", "Si", "C", "Si", "C", "Si", "C", "Si", "C", "Si", "C", "Si", "C", "Si", "C", "Si", "C", "Si", "C", "Si", "C", "Si", "C", "Si", "C", "Si", "C", "Si", "C", "Si", "C", "Si", "C", "Si", "C", "Si", "C", "Si", "C", "Si", "C", "Si", "C", "Si", "C", "Si", "C", "Si", "C", "Si", "C", "Si", "C", "Si", "C", "Si", "C", "Si", "C", "Si", "C", "Si", "C", "Si", "Si", "C", "C", "C", "C", "Si", "Si", "C", "C", "C", "C", "Si", "Si", "Si", "Si", "Ga", "Ga", "Ta", "Ta", "Ni", "Ni", "Ni", "Ni", "Ni", "Ni", "Ni", "Ni", "Ta", "Ta", "Ga", "Ga", "Ta", "Ta", "Ni", "Ni", "Ga", "Ga", "Ni", "Ni", "Ta", "Ta", "Ni", "Ni", "Ga", "Ga", "Ni", "Ni", "Ta", "Ta", "Ni", "Ni", "Ga", "Ga", "Ni", "Ni"], "cartesian_positions_angstrom": [[0.002, 5.999, -12.587], [0.002, 1.646, -12.587], [-3.077, 5.921, -12.484], [3.08, 5.921, -12.484], [1.677, 3.699, -12.387], [-1.673, 3.699, -12.389], [-4.48, 3.699, -12.388], [4.484, 3.699, -12.389], [-1.366, 5.785, -10.663], [-1.366, 1.432, -10.663], [1.369, 5.785, -10.663], [1.369, 1.432, -10.663], [0.001, 8.021, -10.394], [0.001, 3.667, -10.394], [3.08, 4.071, -10.248], [-3.077, 4.072, -10.249], [1.539, 6.533, -8.466], [-1.536, 2.18, -8.466], [1.541, 2.18, -8.466], [-1.535, 6.533, -8.466], [3.082, 3.22, -8.428], [-3.077, 3.22, -8.43], [0.002, 7.638, -8.37], [0.002, 3.283, -8.37], [3.08, 4.345, -6.942], [-3.077, 4.345, -6.944], [1.538, 5.425, -6.933], [4.622, 5.425, -6.934], [-1.536, 5.428, -6.93], [-4.616, 5.428, -6.931], [0.0, 4.367, -6.9], [0.004, 0.015, -6.9], [1.543, 6.534, -5.392], [-0.003, 3.267, -5.378], [-1.537, 6.538, -5.39], [-3.079, 3.271, -5.391], [-1.543, 2.181, -5.392], [3.08, 3.269, -5.39], [1.54, 2.185, -5.39], [0.005, 7.622, -5.379], [-3.079, 4.354, -3.848], [1.539, 5.442, -3.848], [0.0, 0.0, -3.848], [-1.539, 5.442, -3.848], [0.0, 4.354, -3.848], [-1.539, 1.088, -3.848], [3.079, 4.354, -3.848], [1.539, 1.088, -3.848], [-1.539, 6.531, -2.309], [-3.079, 3.265, -2.309], [1.539, 2.177, -2.309], [0.0, 7.619, -2.309], [1.539, 6.531, -2.309], [0.0, 3.265, -2.309], [-1.539, 2.177, -2.309], [3.079, 3.265, -2.309], [-6.157, 4.354, -0.77], [-1.539, 5.442, -0.77], [3.079, 4.354, -0.77], [1.539, 1.088, -0.77], [-3.079, 4.354, -0.77], [1.539, 5.442, -0.77], [0.0, 4.354, -0.77], [-1.539, 1.088, -0.77], [1.539, 2.177, 0.77], [0.0, 7.619, 0.77], [-1.539, 2.177, 0.77], [3.079, 3.265, 0.77], [-1.539, 6.531, 0.77], [-3.079, 3.265, 0.77], [1.539, 6.531, 0.77], [0.0, 3.265, 0.77], [3.079, 4.354, 2.309], [1.539, 1.088, 2.309], [0.0, 4.354, 2.309], [-1.539, 1.088, 2.309], [-6.157, 4.354, 2.309], [-1.539, 5.442, 2.309], [-3.079, 4.354, 2.309], [1.539, 5.442, 2.309], [-1.539, 2.177, 3.848], [3.079, 3.265, 3.848], [1.539, 6.531, 3.848], [0.0, 3.265, 3.848], [1.539, 2.177, 3.848], [0.0, 7.619, 3.848], [-1.539, 6.531, 3.848], [-3.079, 3.265, 3.848], [-0.001, 4.361, 5.389], [-1.538, 1.089, 5.377], [-3.079, 4.359, 5.39], [1.538, 5.446, 5.393], [3.077, 4.362, 5.388], [-4.616, 5.446, 5.392], [0.003, 0.007, 5.389], [-1.54, 5.444, 5.377], [-1.537, 2.195, 6.894], [-1.541, 6.549, 6.895], [-0.003, 7.606, 6.932], [3.078, 3.254, 6.931], [-3.076, 3.251, 6.933], [0.001, 3.253, 6.932], [1.539, 6.527, 6.94], [1.54, 2.171, 6.941], [-1.539, 1.114, 8.366], [-1.539, 5.468, 8.366], [1.539, 5.402, 8.426], [-4.617, 5.401, 8.427], [3.08, 4.364, 8.462], [-3.076, 4.363, 8.462], [-0.001, 0.01, 8.462], [-0.002, 4.363, 8.462], [1.54, 1.893, 10.249], [1.54, 6.247, 10.249], [-1.539, 1.491, 10.392], [-1.539, 5.845, 10.393], [-0.174, 7.962, 10.659], [-2.905, 3.608, 10.658], [3.252, 3.609, 10.658], [-0.174, 3.608, 10.659], [-3.213, 5.898, 12.393], [0.134, 1.544, 12.392], [2.944, 5.898, 12.393], [0.134, 5.897, 12.392], [-4.618, 3.758, 12.482], [1.539, 3.758, 12.482], [4.618, 3.834, 12.584], [-1.54, 3.834, 12.584], [-1.539, 1.686, 14.464], [-1.539, 6.04, 14.464], [-0.055, 3.932, 14.529], [-0.055, 8.286, 14.529], [1.539, 1.685, 14.501], [1.539, 6.039, 14.501], [-3.024, 3.932, 14.53], [3.133, 3.932, 14.53], [-4.618, 3.833, 16.512], [1.539, 3.833, 16.511], [-3.068, 5.919, 16.519], [3.089, 5.919, 16.519], [-1.54, 3.768, 16.514], [4.618, 3.768, 16.514], [-0.012, 1.566, 16.519], [-0.012, 5.919, 16.519], [-1.54, 1.722, 18.567], [-1.54, 6.076, 18.567], [-0.051, 3.979, 18.494], [-0.051, 8.333, 18.494], [1.539, 1.696, 18.529], [1.539, 6.05, 18.529], [-3.028, 3.979, 18.495], [3.129, 3.979, 18.495]]}}, {"contact_face": "(100)", "contact_strains_percent": [4.0, -2.0], "area_angstrom2": 53.6, "formula": "C51Ga12Ni31Si56Ta13", "electron_barrier_eV": 0.55, "hole_barrier_eV": 1.67, "interface_energy_J_per_m2": 1.86, "rough_electron_barriers_at_the_semiconductors_upper_and_lower_faces_from_the_field_in_its_middle_eV": [0.44, 0.66], "k_mesh": [6, 4, 1], "largest_force_eV_per_angstrom": 0.225, "relaxation_settled": true, "thickest_mixed_layer_angstrom": 0.0, "contact_atoms": 56, "contact_atoms_over_3.6_angstrom_from_the_semiconductors": 32, "structure_from_the_learned_potential": {"lattice_angstrom": [[-6.157, 0.0, 0.0], [-3.079, -8.707, 0.0], [1.578, 1.323, 34.598]], "species": ["Ni", "Ni", "Ni", "Ni", "Ni", "Ni", "Ta", "Ga", "Ga", "Ta", "Ga", "Ta", "Ni", "Ni", "Ni", "Ta", "Ni", "Ni", "Ni", "Si", "Si", "Si", "Si", "Si", "C", "Si", "C", "Si", "Si", "C", "C", "C", "C", "C", "C", "Si", "Si", "Si", "Si", "Si", "C", "Si", "C", "Si", "C", "Si", "C", "Si", "C", "Si", "C", "Si", "C", "Si", "C", "Si", "C", "Si", "C", "Si", "C", "Si", "C", "Si", "C", "Si", "C", "Si", "C", "Si", "C", "Si", "C", "Si", "C", "Si", "C", "Si", "C", "Si", "C", "Si", "C", "Si", "C", "Si", "C", "Si", "C", "Si", "C", "Si", "C", "Si", "C", "Si", "C", "Si", "C", "Si", "C", "Si", "C", "Si", "C", "Si", "C", "Si", "Si", "C", "C", "C", "C", "Si", "Si", "C", "Si", "C", "Si", "Si", "C", "Si", "C", "C", "Si", "Si", "Ni", "Ni", "Ni", "Ni", "Ni", "Ni", "Ni", "Ta", "Ga", "Ta", "Ga", "Ga", "Ta", "Ni", "Ni", "Ni", "Ni", "Ni", "Ni", "Ta", "Ta", "Ta", "Ga", "Ga", "Ga", "Ni", "Ni", "Ni", "Ni", "Ni", "Ni", "Ta", "Ta", "Ta", "Ga", "Ga", "Ga"], "cartesian_positions_angstrom": [[-4.631, -2.394, -14.487], [-7.742, -8.301, -14.403], [-4.536, -5.25, -14.432], [-7.817, -5.339, -14.378], [-1.322, -2.34, -14.166], [-4.299, -8.443, -14.054], [-6.121, -6.869, -13.024], [-6.063, -3.885, -12.968], [-3.01, -1.012, -12.856], [-3.105, -3.822, -12.87], [-2.998, -6.814, -12.759], [-5.83, -1.048, -12.613], [-7.543, -5.322, -11.619], [-4.731, -5.371, -11.606], [-4.751, -8.282, -11.382], [-1.451, -2.526, -11.063], [-7.342, -7.789, -10.994], [-4.558, -2.83, -10.684], [-3.169, -6.714, -10.185], [-3.187, -0.787, -10.137], [-6.034, -0.286, -10.075], [-3.018, -4.339, -10.1], [-6.123, -4.394, -10.045], [-7.669, -6.561, -8.564], [-3.043, -5.404, -8.501], [-4.6, -6.517, -8.485], [-6.139, -5.46, -8.486], [-1.556, -2.176, -8.45], [-4.644, -2.202, -8.438], [-6.158, -1.104, -8.387], [-3.11, -1.128, -8.314], [-7.698, -7.598, -6.966], [-4.617, -7.606, -6.952], [-1.534, -3.295, -6.93], [-4.626, -3.313, -6.926], [-3.072, -4.364, -6.932], [-6.162, -4.381, -6.924], [-3.074, -8.691, -6.92], [-6.167, -8.683, -6.904], [-7.699, -6.529, -5.396], [-6.154, -1.084, -5.39], [-4.618, -6.527, -5.387], [-3.078, -1.084, -5.379], [-4.617, -2.18, -5.39], [-6.16, -5.451, -5.385], [-1.538, -2.178, -5.389], [-3.079, -5.445, -5.395], [-6.157, -4.354, -3.848], [-7.696, -7.619, -3.848], [-3.079, -4.354, -3.848], [-4.618, -7.619, -3.848], [-3.079, 0.0, -3.848], [-4.618, -3.265, -3.848], [0.0, 0.0, -3.848], [-1.539, -3.265, -3.848], [-4.618, -2.177, -2.309], [-6.157, -5.442, -2.309], [-1.539, -2.177, -2.309], [-3.079, -5.442, -2.309], [-4.618, -6.531, -2.309], [-3.079, -1.088, -2.309], [-7.696, -6.531, -2.309], [-6.157, -1.088, -2.309], [-3.079, 0.0, -0.77], [-4.618, -3.265, -0.77], [0.0, 0.0, -0.77], [-1.539, -3.265, -0.77], [-3.079, -4.354, -0.77], [-4.618, -7.619, -0.77], [-6.157, -4.354, -0.77], [-7.696, -7.619, -0.77], [-4.618, -6.531, 0.77], [-3.079, -1.088, 0.77], [-7.696, -6.531, 0.77], [-6.157, -1.088, 0.77], [-1.539, -2.177, 0.77], [-3.079, -5.442, 0.77], [-4.618, -2.177, 0.77], [-6.157, -5.442, 0.77], [-3.079, -4.354, 2.309], [-4.618, -7.619, 2.309], [-6.157, -4.354, 2.309], [-7.696, -7.619, 2.309], [0.0, 0.0, 2.309], [-1.539, -3.265, 2.309], [-3.079, 0.0, 2.309], [-4.618, -3.265, 2.309], [-1.539, -2.177, 3.848], [-3.079, -5.442, 3.848], [-4.618, -2.177, 3.848], [-6.157, -5.442, 3.848], [-7.696, -6.531, 3.848], [-6.157, -1.088, 3.848], [-4.618, -6.531, 3.848], [-3.079, -1.088, 3.848], [-0.001, -0.002, 5.377], [-1.541, -3.262, 5.384], [-3.08, -0.003, 5.409], [-4.614, -3.261, 5.395], [-6.158, -4.35, 5.384], [-7.698, -7.626, 5.389], [-3.077, -4.355, 5.388], [-4.62, -7.626, 5.387], [-4.621, -6.532, 6.911], [-6.154, -1.089, 6.909], [-7.693, -6.543, 6.924], [-6.162, -5.457, 6.917], [-1.541, -2.169, 6.919], [-4.617, -2.174, 6.94], [-3.081, -5.455, 6.928], [-3.076, -1.085, 6.989], [-1.559, -3.292, 8.402], [-4.596, -7.6, 8.455], [-9.213, -8.707, 8.433], [-6.177, -4.361, 8.443], [-4.639, -3.293, 8.452], [-3.082, -4.347, 8.461], [-7.683, -7.634, 8.495], [-6.145, -8.723, 8.592], [-4.577, -6.339, 9.906], [-6.266, -1.151, 9.891], [-7.683, -6.453, 9.942], [-6.156, -5.372, 10.015], [-3.022, -5.361, 10.032], [-1.519, -2.39, 10.04], [-4.844, -2.399, 10.11], [-4.551, -8.479, 10.45], [-3.219, -1.233, 11.0], [-2.792, -3.844, 11.357], [-6.205, -3.962, 11.447], [-6.088, -6.741, 11.636], [-3.048, -6.828, 11.691], [-5.946, -0.892, 11.786], [-4.417, -2.501, 12.84], [-7.488, -8.228, 12.968], [-7.704, -5.288, 13.0], [-1.441, -2.472, 12.983], [-4.462, -5.288, 12.952], [-4.654, -8.381, 12.997], [-3.1, -6.882, 14.379], [-5.894, -0.999, 14.363], [-6.037, -6.618, 14.308], [-5.969, -3.922, 14.281], [-3.056, -1.207, 14.536], [-3.079, -3.865, 14.618], [-1.336, -2.513, 15.859], [-7.503, -8.225, 15.852], [-4.602, -5.349, 15.951], [-4.629, -8.297, 15.79], [-7.636, -5.403, 15.871], [-4.607, -2.494, 15.972], [-2.876, -1.061, 17.363], [-3.097, -6.953, 17.151], [-6.263, -4.118, 17.517], [-5.965, -6.892, 17.509], [-2.885, -3.83, 17.376], [-6.098, -0.875, 17.17], [-4.62, -2.531, 18.746], [-4.384, -8.286, 18.91], [-7.765, -5.579, 18.816], [-7.629, -8.384, 18.722], [-4.494, -5.404, 18.806], [-1.368, -2.409, 18.816]]}, "structure_relaxed_in_r2scan": {"lattice_angstrom": [[-6.157, 0.0, 0.0], [-3.079, -8.707, 0.0], [1.525, 1.435, 34.512]], "species": ["Ni", "Ni", "Ni", "Ni", "Ni", "Ni", "Ta", "Ga", "Ga", "Ta", "Ga", "Ta", "Ni", "Ni", "Ni", "Ta", "Ni", "Ni", "Ni", "Si", "Si", "Si", "Si", "Si", "C", "Si", "C", "Si", "Si", "C", "C", "C", "C", "C", "C", "Si", "Si", "Si", "Si", "Si", "C", "Si", "C", "Si", "C", "Si", "C", "Si", "C", "Si", "C", "Si", "C", "Si", "C", "Si", "C", "Si", "C", "Si", "C", "Si", "C", "Si", "C", "Si", "C", "Si", "C", "Si", "C", "Si", "C", "Si", "C", "Si", "C", "Si", "C", "Si", "C", "Si", "C", "Si", "C", "Si", "C", "Si", "C", "Si", "C", "Si", "C", "Si", "C", "Si", "C", "Si", "C", "Si", "C", "Si", "C", "Si", "C", "Si", "C", "Si", "Si", "C", "C", "C", "C", "Si", "Si", "C", "Si", "C", "Si", "Si", "C", "Si", "C", "C", "Si", "Si", "Ni", "Ni", "Ni", "Ni", "Ni", "Ni", "Ni", "Ta", "Ga", "Ta", "Ga", "Ga", "Ta", "Ni", "Ni", "Ni", "Ni", "Ni", "Ni", "Ta", "Ta", "Ta", "Ga", "Ga", "Ga", "Ni", "Ni", "Ni", "Ni", "Ni", "Ni", "Ta", "Ta", "Ta", "Ga", "Ga", "Ga"], "cartesian_positions_angstrom": [[-4.549, -2.352, -14.451], [-7.626, -8.316, -14.364], [-4.575, -5.427, -14.326], [-7.632, -5.28, -14.319], [-1.266, -2.336, -14.201], [-4.34, -8.372, -14.135], [-6.127, -6.889, -12.911], [-6.008, -3.843, -12.902], [-2.944, -1.043, -12.919], [-3.095, -3.85, -12.913], [-2.972, -6.831, -12.768], [-5.863, -1.024, -12.669], [-7.584, -5.312, -11.602], [-4.658, -5.378, -11.603], [-4.718, -8.334, -11.408], [-1.48, -2.547, -11.073], [-7.365, -7.792, -10.926], [-4.615, -2.793, -10.684], [-3.181, -6.767, -10.14], [-3.17, -0.81, -10.144], [-6.041, -0.378, -10.08], [-3.057, -4.341, -10.117], [-6.112, -4.455, -10.078], [-7.665, -6.56, -8.567], [-3.045, -5.404, -8.516], [-4.605, -6.512, -8.461], [-6.139, -5.464, -8.484], [-1.548, -2.184, -8.477], [-4.63, -2.204, -8.43], [-6.146, -1.114, -8.361], [-3.106, -1.125, -8.312], [-7.699, -7.586, -6.96], [-4.605, -7.604, -6.933], [-1.535, -3.294, -6.928], [-4.627, -3.314, -6.919], [-3.071, -4.362, -6.932], [-6.166, -4.38, -6.925], [-3.066, -8.691, -6.912], [-6.165, -8.678, -6.91], [-7.696, -6.526, -5.396], [-6.153, -1.088, -5.38], [-4.618, -6.522, -5.383], [-3.084, -1.077, -5.378], [-4.615, -2.18, -5.394], [-6.158, -5.447, -5.382], [-1.543, -2.174, -5.399], [-3.076, -5.444, -5.394], [-6.157, -4.354, -3.848], [-7.696, -7.619, -3.848], [-3.079, -4.354, -3.848], [-4.618, -7.619, -3.848], [-3.079, 0.0, -3.848], [-4.618, -3.265, -3.848], [0.0, 0.0, -3.848], [-1.539, -3.265, -3.848], [-4.618, -2.177, -2.309], [-6.157, -5.442, -2.309], [-1.539, -2.177, -2.309], [-3.079, -5.442, -2.309], [-4.618, -6.531, -2.309], [-3.079, -1.088, -2.309], [-7.696, -6.531, -2.309], [-6.157, -1.088, -2.309], [-3.079, 0.0, -0.77], [-4.618, -3.265, -0.77], [0.0, 0.0, -0.77], [-1.539, -3.265, -0.77], [-3.079, -4.354, -0.77], [-4.618, -7.619, -0.77], [-6.157, -4.354, -0.77], [-7.696, -7.619, -0.77], [-4.618, -6.531, 0.77], [-3.079, -1.088, 0.77], [-7.696, -6.531, 0.77], [-6.157, -1.088, 0.77], [-1.539, -2.177, 0.77], [-3.079, -5.442, 0.77], [-4.618, -2.177, 0.77], [-6.157, -5.442, 0.77], [-3.079, -4.354, 2.309], [-4.618, -7.619, 2.309], [-6.157, -4.354, 2.309], [-7.696, -7.619, 2.309], [0.0, 0.0, 2.309], [-1.539, -3.265, 2.309], [-3.079, 0.0, 2.309], [-4.618, -3.265, 2.309], [-1.539, -2.177, 3.848], [-3.079, -5.442, 3.848], [-4.618, -2.177, 3.848], [-6.157, -5.442, 3.848], [-7.696, -6.531, 3.848], [-6.157, -1.088, 3.848], [-4.618, -6.531, 3.848], [-3.079, -1.088, 3.848], [-0.003, -0.002, 5.376], [-1.542, -3.254, 5.389], [-3.081, 0.002, 5.406], [-4.616, -3.261, 5.398], [-6.162, -4.346, 5.384], [-7.703, -7.621, 5.392], [-3.076, -4.347, 5.387], [-4.618, -7.621, 5.383], [-4.616, -6.528, 6.905], [-6.156, -1.086, 6.901], [-7.7, -6.53, 6.921], [-6.159, -5.456, 6.914], [-1.548, -2.16, 6.928], [-4.624, -2.174, 6.949], [-3.087, -5.435, 6.931], [-3.088, -1.075, 6.986], [-1.558, -3.284, 8.413], [-4.592, -7.599, 8.436], [-9.211, -8.71, 8.422], [-6.18, -4.363, 8.45], [-4.642, -3.286, 8.463], [-3.083, -4.338, 8.479], [-7.686, -7.633, 8.48], [-6.144, -8.709, 8.574], [-4.576, -6.37, 9.905], [-6.26, -1.133, 9.885], [-7.699, -6.458, 9.934], [-6.157, -5.402, 10.005], [-3.035, -5.359, 10.037], [-1.475, -2.444, 10.094], [-4.885, -2.45, 10.153], [-4.604, -8.535, 10.432], [-3.231, -1.273, 11.012], [-2.857, -3.848, 11.418], [-6.204, -3.974, 11.446], [-6.118, -6.781, 11.588], [-3.038, -6.822, 11.659], [-5.957, -0.845, 11.764], [-4.511, -2.491, 12.868], [-7.511, -8.23, 12.965], [-7.686, -5.325, 12.955], [-1.455, -2.43, 12.95], [-4.537, -5.315, 12.955], [-4.635, -8.309, 12.979], [-3.063, -6.849, 14.339], [-6.0, -0.985, 14.364], [-6.084, -6.691, 14.383], [-6.084, -3.89, 14.316], [-3.038, -1.087, 14.454], [-2.997, -3.847, 14.407], [-1.431, -2.448, 15.85], [-7.6, -8.228, 15.827], [-4.536, -5.328, 15.855], [-4.542, -8.254, 15.829], [-7.611, -5.325, 15.843], [-4.552, -2.48, 15.857], [-2.989, -0.961, 17.289], [-2.987, -6.747, 17.235], [-6.094, -3.937, 17.358], [-6.048, -6.805, 17.302], [-2.96, -3.908, 17.358], [-6.048, -1.006, 17.232], [-4.528, -2.449, 18.733], [-4.452, -8.239, 18.745], [-7.618, -5.382, 18.791], [-7.64, -8.241, 18.694], [-4.535, -5.388, 18.762], [-1.433, -2.41, 18.752]]}}], "notes_on_the_results": {"notes": ["the search could add or remove atoms at the chemical potentials given, as if from a reservoir, and the interface energy includes what that gained; had the two crystals been their only source, with pure elements left over, the same cells would give 2.09 J/m², or less if those elements reacted in turn"]}, "run_times": ["structure search with the learned potential PET-MAD, 2 runs (152 to 163 atoms): 682 to 726 s each on 16 vCPUs (AMD EPYC).", "r²SCAN relaxation in our DFT code, 2 runs (152 to 163 atoms): 215 to 278 s each on 16 vCPUs (AMD EPYC).", "r²SCAN single point in our DFT code (152 atoms): 1,085 s on 16 vCPUs (Intel Xeon).", "r²SCAN single point in our DFT code (163 atoms): 240 s on 16 vCPUs (Intel Xeon)."]}